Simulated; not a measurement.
{"formula": "Lu6WO12", "space_group": "R-3", "property": "point defect", "of": {"defect": "W on Lu's site"}, "method": {"name": "HSE06 supercell at one k-point, with the atoms held where r²SCAN left them after a search in PBEsol, and corrected for its size, with a higher spin's energy counted from its closed shell's by a second code", "program": "VASP 6.6.1, with our DFT code for the band gap and the permittivities, our DFT code for the energy of a higher spin against its closed shell, and pydefect 0.10.1 for the correction", "known_error": "This sort of defect wasn't checked systematically, but donors' levels deeper than 0.1 eV were 0.3 eV from measured ones on average, and anion vacancies' 0.5 eV. None of those checks against measurement had a state whose energy was counted from its closed shell's by a second code, as one is here."}, "notes": ["Charges from +3 to +1 were calculated, in a supercell of 76 atoms whose images lie 9.6 Å apart. There, at one mean-value k-point, away from Γ, VASP relaxed ten defect structures with PBEsol, and then, with r²SCAN, the best at each charge that the defect held. A relaxation stops, often at its first step in the second functional, once it is predicted to gain under 4 meV more in the first or 8 meV in the second, and that gain is counted. One that runs out of steps may have up to 50 meV left. The size correction (after Kumagai and Oba) uses a static permittivity of 18 to 27 by axis.", "Where W has a partly filled d or f shell, its levels are less sure, since its structures and spins come from semilocal functionals, and a hybrid too can misplace such a shell.", "In such a compound of W, HSE06's gap may be too wide as well as too narrow, and the levels' depths err with it.", "The remaining notes are on the crystal's structure and ground state.", "In a wide-gap oxide of Ti, V, Nb, Ta, Mo or W, the gap in r²SCAN is typically 0 to 15% below the measured edge of absorption, by our tests.", "With spin–orbit coupling a gap in r²SCAN is usually too narrow, so it needn't be nearer the real one than the gap without."], "structure": {"cell": {"a": 9.601, "c": 9.118}, "sites": [["Lu", "18f", 0.0395, 0.2535, 0.6422], ["W", "3a", 0, 0, 0], ["O", "18f", 0.0301, 0.2209, 0.3981], ["O", "18f", 0.0338, 0.1836, 0.8852]], "relaxed_in": "r²SCAN", "starting_structure": "a calculated one from the Alexandria database"}, "values": {"host_band_gap_eV": 4.32, "stable_charges": [3, 2, 1, 0], "further_charges_may_be_stable": true, "transition_levels": [{"charges": "+3/+2", "above_valence_band_eV": 2.83, "below_conduction_band_eV": 1.49}, {"charges": "+2/+1", "above_valence_band_eV": 3.22, "below_conduction_band_eV": 1.1}, {"charges": "+1/0", "above_valence_band_eV": null, "below_conduction_band_eV": null}]}, "ground_state": {"method": "r²SCAN", "program": "our DFT code", "energy_above_hull_meV_per_atom": 0, "magnetic_order": "none"}, "notes_on_the_results": {"notes": ["VASP then ran HSE06 on three of the defect's structures and on the perfect cell, with the atoms held. Those are the states that were stable in r²SCAN or might become so, with any other spin that lay lowest in PBEsol but that neither of the two could hold, and the hybrid hasn't tested any other charge. The valence-band top is the perfect cell's highest level, moved by r²SCAN's step from its k-point to the true top, and the gap of 4.3 eV is HSE06's by our DFT code. These values leave out spin–orbit coupling, which narrows the ground state's gap by 0.24 eV.", "As the Fermi level rises through the gap, the defect's charge goes from +3 to +2, then +1, then 0. (+3/+2) lies 2.83 eV above the valence-band top and 1.49 eV below the conduction-band bottom. (+2/+1) lies 3.22 eV above the valence-band top and 1.10 eV below the conduction-band bottom. (+1/0) isn't settled: at a charge of 0, a further electron may well be held like the one before it, but this method can't show by how much. It isn't known whether the defect can turn negative.", "At a charge of +3, it has 6 O at 1.88 to 2.00 Å, where Lu had 6 O at 2.14 to 2.35 Å. At a charge of +2, with one unpaired electron and 80% of the atoms' spin on one W, it has 6 O at 1.87 to 2.09 Å, where Lu had 6 O at 2.14 to 2.35 Å. At a charge of +1, with two unpaired electrons and 68% of the atoms' spin on one W, it has 6 O at 1.96 to 2.11 Å, where Lu had 6 O at 2.14 to 2.35 Å.", "Where a closed shell's last filled and first empty orbitals lay close in energy and were at least partly localised, our DFT code relaxed it in r²SCAN both without spin and as a triplet. For the charge of +1, where they lay 0.26 eV apart, the triplet was then relaxed in VASP too, and there it lies 0.37 eV lower than the closed shell, and so takes its place. Our DFT code then ran HSE06 on both spins, each held at its own structure in r²SCAN. The higher spin's energy is VASP's for the closed shell plus our DFT code's difference, and its atoms' spins are our DFT code's, by Hirshfeld's partition. In HSE06 the triplet at +1 is 0.58 eV lower than the closed shell, and takes its place. No state with opposed spins and no net moment was sought.", "Each charge's spin was chosen at a k-point that splits degenerate levels, and in PBEsol unless another came close there or a triplet was run as above, so a higher one may be the true one. Only the nearest neighbours are listed, so longer bonds may be left out."]}, "run_times": {"this_property": ["Our DFT code, r²SCAN single point (19 atoms, 54 k-points): 7 s on 4 vCPUs (AMD EPYC 9R45).", "Our DFT code, HSE06 single point with band energies (19 atoms, 3×3×3 k-mesh, bands at 4 k-points): 88 s on 16 vCPUs (AMD EPYC).", "Our DFT code, r²SCAN single point with band energies (19 atoms, 100 k-points, bands at 4 k-points): 15 s on 4 vCPUs (AMD EPYC).", "Our DFT code, r²SCAN DFPT Γ-point phonons, permittivity and Born charges with their ground state (19 atoms, 54 k-points, further k-points of its own for the field's response): 4.3 min on 4 vCPUs (Intel Xeon Platinum 8488C).", "pydefect, finite-size charge corrections, 19 runs: 2 to 6 s each on 4 vCPUs, summing to 47 s.", "Our DFT code, r²SCAN relaxation of a supercell's atoms, to compare its spins, 2 runs (76 atoms, 1 k-point): 86 s (2 steps) and 8.3 min (spin-polarised, 7 steps) on 4 vCPUs (Intel Xeon).", "Our DFT code, HSE06 single point of a supercell, to compare its spins, 2 runs (76 atoms, 1 k-point): 3.6 min and 5.4 min (spin-polarised) on 4 vCPUs (Intel Xeon).", "Its runs, timed or not, include those on the perfect crystal, and the semilocal search for the defect's structures."]}}